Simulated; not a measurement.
{"formula": "Dy", "space_group": "P6_3/mmc", "property": "magnetic ground state among collinear orders", "method": {"name": "r²SCAN", "program": "our DFT code", "known_error": "On metals with no moment on V to Ni or in an f shell in our tests, it told rightly whether a magnet has a net moment or is an antiferromagnet in 4 of 7, gave moments to 7 of 18 that have no magnetic order, and made weak magnets' moments several times too large. Its competing phases and elements may have used one too. Put on one zero, their energies agreed within 0.13 meV per atom in nine of ten, but about one magnetic run in fifty ended in another state."}, "notes": ["The moments are spins alone, and a site's is that within a sphere whose radius is about 0.4 of its atom's shortest bond.", "Dy is calculated as trivalent, with its 4f electrons held in the core, so their moment and levels are left out. Its PAW file is pslibrary's, regenerated with an added f projector that was set by agreement with VASP."], "caution": "Some of these results are doubtful; see the notes after them.", "structure": {"cell": {"a": 3.601, "c": 5.751}, "sites": [["Dy", "2c", "1/3", "2/3", 0.25]], "relaxed_in": "r²SCAN", "starting_structure": "a measured one from the Crystallography Open Database"}, "values": {"magnetic_order_without_4f_moments": "ferromagnetic", "kind_of_order_is_decided_in_this_method": false, "net_moment_without_4f_moments_μB_per_formula_unit": 0.6, "magnetisation_without_4f_moments_T": 0.22, "site_moments_without_4f_moments_μB": {"Dy": 0.35}, "spin_polarisation_at_fermi_level_percent_without_4f_moments": -1, "list_of_orders": [{"order": "parallel spins", "energy_meV_per_magnetic_atom": 0}, {"order": "spins opposed in half of the Dy–Dy pairs at 3.55 Å (0.2 μB on Dy)", "energy_meV_per_magnetic_atom": 2.2}, {"order": "no moments", "energy_meV_per_magnetic_atom": 24}]}, "measured": ["The measured magnetic order is ferromagnetic, at low temperature (quoted by Pokrant, arXiv:cond-mat/0101075, 2001). The calculation holds the 4f electrons of Dy in the core, and so leaves out their moments.", "The measured net moment is 10.33 μB per formula unit, at a low temperature, from the saturated magnetisation (quoted by Jensen and Mackintosh, 1991). The calculation holds the 4f electrons of Dy in the core, and so leaves out their moments.", "A real order can be non-collinear, or repeat over a longer distance than any of the few arrangements that are calculated.", "A measured moment includes the orbital part, which a calculation without spin–orbit coupling leaves out."], "ground_state": {"method": "r²SCAN", "program": "our DFT code", "energy_above_hull_meV_per_atom": 0}, "notes_on_the_results": {"notes": ["By their coarse meshes of k-points, the list's energies can be several meV off.", "Its only moments lie outside the 4f shells of Dy. The real crystal's order would be set by the 4f moments, which are left out.", "The polarisation is averaged over about 0.1 eV, and is negative since it favours the minority spin.", "The magnetic order is undecided, since the lowest states are too close to rank with confidence. One of them has opposed spins and no net moment, and the values are for another. DFT often gives a metal weak moments, outside its 4f shells, that the real one lacks, so this one's may not be real.", "This is the lowest state found from seven collinear starts. The list's distances and energies, per Dy, are from rougher runs with fewer k-points, on the structure relaxed from parallel spins. With the two compared states relaxed and with the full k-points, the best other state lies 0.9 meV per Dy higher."]}}